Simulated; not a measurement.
{"formula": "LiGaO2", "space_group": "Pna2_1", "property": "relaxed structure and ground state", "method": {"name": "r²SCAN", "program": "VASP 6.6.1", "in_general": "The crystal is relaxed with density functional theory in VASP, a plane-wave PAW code, using r²SCAN, a meta-GGA functional, with spin. DFT starts from a learned potential's guess (PET-MAD or PET-OMat) where that lies near the starting structure, and from the starting structure too where the guess goes far. A few collinear magnetic orders are tried wherever a moment survives, and the relaxation keeps the starting symmetry unless such an order lowers it. All this is at 0 K, for perfectly ordered crystals, without zero-point energy, spin–orbit coupling, a Hubbard U or long-range dispersion forces. VASP gives the energies, forces and stresses, and our own optimiser moves the atoms and the cell, with the stress corrected for the finite cutoff."}, "values": {"volume_Å3_per_atom": 10.77, "density_g_per_cm3": 4.19, "formation_energy_eV_per_atom": -2.205, "cohesive_energy_eV_per_atom": 4.71, "band_gap_eV": 3.92, "least_direct_gap_eV": 3.92, "magnetic_order": "none"}, "structure": {"cell": {"a": 5.405, "b": 6.357, "c": 5.014}, "sites": [["Li", "4a", 0.0819, 0.1244, 0], ["Ga", "4a", 0.0826, 0.6262, -0.0043], ["O", "4a", 0.0704, 0.6135, 0.6254], ["O", "4a", 0.0912, 0.1371, 0.6055]], "relaxed_in": "r²SCAN", "starting_structure": "a measured one from the Crystallography Open Database", "before_relaxation": {"space_group": "Pna2_1", "cell": {"a": 5.395, "b": 6.367, "c": 5.005}, "sites": [["Li", "4a", 0.082, 0.128, 0], ["Ga", "4a", 0.0823, 0.6263, 0.01], ["O", "4a", 0.0682, 0.6117, 0.6405], ["O", "4a", 0.0931, 0.1376, 0.6163]]}}, "measured": ["Measured at an unlisted temperature: a = 5.395 Å, b = 6.367 Å and c = 5.005 Å (Inorganic Materials (USSR) 37, 281, 2001; COD 1526802). The relaxed volume is 0.2% larger. In the measured cell, the relaxed fractional coordinates put every atom within 0.06 Å of its measured place."], "notes_on_the_results": {"notes": ["Relaxed LiGaO₂: space group Pna2_1, 16 atoms in the primitive cell, 10.77 Å³ per atom, 4.19 g/cm³", "Neighbours: Li has 4 O (1 at 1.96 and 3 at 1.98 Å) [LiO₄ tetrahedron, angles 107 to 115°]. Ga has 4 O (2 at 1.85 and 2 at 1.86 Å) [GaO₄ tetrahedron]. O1 has 2 Ga at 1.85 and 1.86 Å and 2 Li at 1.96 and 1.98 Å. O2 has 2 Ga at 1.85 and 1.86 Å and 2 Li at 1.98 Å. The shortest Li–Ga distance is 3.08 Å, Li–Li 3.09 Å and Ga–Ga 3.11 Å.", "Formation energy: −2.205 eV per atom, from bcc Li (space group Im-3m), α-Ga (space group Cmce) and O₂ molecules.", "Magnetism: no moments survive from a start with parallel spins.", "Band gap (r²SCAN): 3.92 eV, direct, at Γ."]}, "run_times": {"this_calculation": ["VASP, r²SCAN single point, 2 runs (16 atoms): 3.4 min (120 k-points) and 3.7 min (36 k-points, spin-polarised, light settings) on 4 vCPUs (AMD EPYC).", "The learned potential PET-OMat, finite-difference Hessian to precondition DFT's relaxation (16 atoms): 9 s on 4 vCPUs (AMD EPYC).", "VASP, r²SCAN relaxation (16 atoms, 36 k-points, 2 steps): 3.0 min on 16 vCPUs (AMD EPYC).", "VASP, r²SCAN single point with band energies (16 atoms, 54 k-points, bands at 97 k-points): 3.9 min on 16 vCPUs (AMD EPYC).", "Together these used 2.3 vCPU-hours."]}}